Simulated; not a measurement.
{"formula": "Ta4Rh5", "space_group": "I4/mmm", "property": "surface energy and work function", "of": {"face": "(1 1 0)", "termination": "half a plane of Rh, with 2 Ta at 1.86 Å beneath it as cut"}, "method": {"name": "r²SCAN on a slab", "program": "dft", "known_error": "In our r²SCAN tests, work functions were 0.2 eV too low on average and up to 0.7 (37 faces of 16 crystals), and five elements' mean surface energies within 21% of measurement; compounds' are untested."}, "notes": ["The surface stress is rough: in our test on one face of a metal, it went from 0.8 to 1.9 N/m with the mesh and the thickness.", "The cut leaves half of one plane on each side, and a face that ends in a whole plane can have very different values.", "The cut breaks 34.2 Ta–Rh (2.64 to 2.82 Å) and 25.6 Rh–Rh (2.78 to 2.82 Å) bonds per nm², for the two new faces together.", "The slab is bare and stoichiometric. A learned potential (PET-OMat) chose its cut and starting positions, from which r²SCAN relaxed it. A reconstruction may have been missed, and no other thickness was tried.", "The values leave out spin–orbit coupling."], "values": {"surface_energy_J_per_m2": 2.72, "work_function_eV": 4.3, "tensile_surface_stress_averaged_over_directions_N_per_m": 2.3, "outer_atoms_move_out_from_slab_middle_A": {"Rh": {"least": -0.36, "greatest": -0.24}}}, "structure": {"cell": {"a": 8.424, "c": 3.928}, "sites": [["Ta", "8i", 0.3132, 0, 0], ["Rh", "2a", 0, 0, 0], ["Rh", "8h", 0.3347, 0.3347, 0]], "relaxed_in": "r²SCAN", "starting_structure": "a calculated one from the Alexandria database", "slab": {"atoms": 54, "thickness_A": 17.9, "surface_cell": {"a": 3.93, "b": 11.91, "gamma": 90.0}}}, "ground_state": {"method": "r²SCAN", "program": "dft", "energy_above_hull_meV_per_atom": 24, "magnetic_order": "none"}, "notes_on_the_results": {"notes": ["Another cut of this face gives 2.83 J/m², as the mean of its two sides."]}, "run_times": {"this_property": ["The learned potential PET-OMat, first guess at the structure, which DFT may not use (9 atoms): 13 s on 4 vCPUs (AMD EPYC).", "The learned potential PET-OMat, screening and relaxations of candidate slabs, 3 runs (at most 112 atoms): from 36 s (1 face) to 3.3 min (12 faces) on 16 vCPUs (AMD EPYC), summing to 4.6 min.", "r²SCAN relaxation in a fixed cell, 5 runs (cell with vacuum): from 60 s (45 atoms, 25 k-points, 6 steps) to 2.6 min (54 atoms, 40 k-points, 6 steps) on 16 vCPUs (Intel Xeon), summing to 8.1 min.", "r²SCAN single point, 8 runs: from 38 s (9 atoms, 2,156 k-points) to 4.6 min (54 atoms, 70 k-points, cell with vacuum) on 16 vCPUs (Intel Xeon), summing to 17 min.", "r²SCAN single point, 2 runs (9 atoms): 97 s (1,421 k-points) and 3.3 min (1,568 k-points) on 4 vCPUs (Intel Xeon).", "Together these used 8.1 vCPU-hours.", "These runs were for 5 cuts of its faces together."]}}